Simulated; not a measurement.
{"material": "Ta on CdSe(000-1)", "family": "semiconductors under one contact", "design": {"semiconductor": "CdSe", "face": "(000-1)", "contact": "Ta"}, "name": "Ta on CdSe(000-1)", "semiconductor": "CdSe", "semiconductor_face": "(000-1)", "contact": "Ta", "contact_structure": "bcc", "contact_space_group": "Im-3m", "spin": "none, so any magnetic order is left out", "terminating_element": null, "segregated_element": null, "method": "Periodic cells of alternating semiconductor and contact, each with two interfaces and its own orientation of the contact, which takes the strain. The learned potential PET-MAD chose each cell's endings and arrangement. Our DFT code then relaxed all but the semiconductor's middle in r²SCAN (PAW, 480 eV). A barrier joins r²SCAN's Fermi level to the bulk's HSE06 band edges through the electrostatic potential in that middle, with spin–orbit coupling in the valence edge. It is the named face's, and the interface energy is the mean of that face's and the opposite one's. The interface energy is against the bulk semiconductor and the strained contact, whose strain energy is the learned potential's, at the chemical potentials given, and against the pure element for any added atoms. A relaxation has settled once its forces are under 0.12 eV/Å and the next step promises under 0.03 eV, or once they are under 0.35 eV/Å and two steps have gained under 0.03 eV.", "check_against_measurements": {"summary": "The calculated electron barriers were compared with 84 published values, for cleanly laid metals and a few silicides on 16 semiconductors, and their difference between two semiconductors under one contact was 0.42 eV off (root mean square), or 0.38 eV without two partly finished cases. Diamond, SiC, GaN and ZnO were then set aside, as their barriers had been 0.6 to 1.2 eV off in separate checks of changing the contact, and on the other eleven it was 0.30 eV off, against 0.58 eV for predicting none, with barriers that were 0.16 eV too low on average, and nearly 0.4 eV on ZnS, ZnTe and CdTe. The difference between two contacts on one III–V crystal was worse than predicting none, and so was that between two nitrides or other such compounds on Si or Ge. On Ge, counting a later comparison, six of the seven contacts that were calculated under 0.35 eV measure 0.49 to 0.60. The ordered alloys, InAs, GaSb, AlSb, AlP, BP, BAs, BeTe, CdSe, the polar faces of CdS, compound contacts on any of these but Si and Ge, hole barriers, interface energies and the effect of changing the face are unchecked.", "properties": {"electron barrier": {"bar": "missed, with an error in a change of 0.42 eV, against a bar of 0.40 and 1.50 for predicting no change, once two partly finished cases are counted", "least_change_taken_as_resolved": "0.45 eV"}}, "failed": {"a barrier's change between two contacts on one III–V crystal": "an error in a change of 0.22 eV, against a bar of 0.40 and 0.17 for predicting no change", "a barrier's change between two nitrides or other such compounds on Si or Ge": "an error in a change of 0.36 eV, against a bar of 0.40 and 0.26 for predicting no change"}}, "notes": ["a negative interface energy may mean that the two crystals gain by reacting, or may come from a free chemical potential's being put in the middle of its range. The barrier is that of the arrangements found, and another search could give a different one", "every interface is clean and at 0 K; the search lets the outer 3 to 4 Å of each crystal mix, which for a reactive metal can take up most or all of the contact, as that may be only 11 Å thick", "the search is short and can miss the lowest arrangement, and the barriers have no image lowering or band bending", "VASP supplied the band edges' small steps from the k-mesh to the true extrema, and the spin–orbit shift", "the search could add or remove outer atoms, so the element that meets the contact needn't be the one that usually ends this face", "the k-mesh is shifted to leave out the zone's centre, so states at a band's very edge aren't sampled; a negative barrier means that the Fermi level lies in the band, and its size is rough"], "caution": "Some of these results are doubtful; see the notes after them.", "electron_barrier_eV": -0.38, "hole_barrier_eV": 1.8, "hse06_band_gap_eV": 1.41, "interface_energy_J_per_m2": 0.07, "values_are": "means over the cells", "cells_without_a_result": 0, "barrier_standard_error_eV": 0.11, "barrier_standard_error_is": "from these cells' scatter", "chemical_potentials_against_the_elements_eV": {"Cd": -0.76, "Se": -0.76, "Ta": 0.0}, "cells": [{"contact_face": "(110)", "contact_strains_percent": [5.8, 0.1], "area_angstrom2": 65.4, "formula": "Cd27Se35Ta48", "electron_barrier_eV": -0.51, "hole_barrier_eV": 1.93, "interface_energy_J_per_m2": -0.01, "k_mesh": [4, 4, 1], "largest_force_eV_per_angstrom": 0.068, "relaxation_settled": true, "thickest_mixed_layer_angstrom": 0.0, "contact_atoms": 48, "contact_atoms_over_3.6_angstrom_from_the_semiconductors": 32, "structure_from_the_learned_potential": {"lattice_angstrom": [[6.519, 3.764, 0.0], [-4.346, 7.528, 0.0], [0.506, -2.626, 39.823]], "species": ["Ta", "Ta", "Ta", "Ta", "Ta", "Ta", "Ta", "Ta", "Ta", "Ta", "Ta", "Ta", "Ta", "Ta", "Ta", "Ta", "Se", "Se", "Se", "Se", "Se", "Se", "Cd", "Cd", "Cd", "Cd", "Se", "Se", "Se", "Se", "Cd", "Cd", "Cd", "Cd", "Se", "Se", "Se", "Se", "Cd", "Cd", "Cd", "Cd", "Se", "Se", "Se", "Se", "Cd", "Cd", "Cd", "Cd", "Se", "Se", "Se", "Se", "Cd", "Cd", "Cd", "Cd", "Se", "Se", "Se", "Se", "Cd", "Cd", "Cd", "Cd", "Se", "Se", "Se", "Se", "Cd", "Cd", "Cd", "Se", "Se", "Se", "Se", "Se", "Ta", "Ta", "Ta", "Ta", "Ta", "Ta", "Ta", "Ta", "Ta", "Ta", "Ta", "Ta", "Ta", "Ta", "Ta", "Ta", "Ta", "Ta", "Ta", "Ta", "Ta", "Ta", "Ta", "Ta", "Ta", "Ta", "Ta", "Ta", "Ta", "Ta", "Ta", "Ta"], "cartesian_positions_angstrom": [[-0.386, 1.954, -16.134], [3.642, 8.081, -16.026], [-2.234, 7.079, -16.023], [0.165, 4.789, -15.989], [3.148, 5.219, -15.957], [2.652, 2.388, -15.933], [1.25, 10.403, -15.955], [0.708, 7.592, -15.87], [0.838, 0.824, -13.955], [-1.571, 3.124, -13.922], [1.338, 3.551, -13.81], [-1.11, 5.875, -13.684], [4.418, 4.061, -13.64], [2.459, 9.323, -13.646], [2.021, 6.389, -13.605], [-0.519, 8.64, -13.556], [-0.246, 2.116, -12.031], [3.645, 7.798, -11.942], [-2.54, 7.254, -11.963], [2.622, 4.491, -11.83], [0.358, 6.763, -11.77], [0.785, 9.993, -11.742], [6.48, 3.732, -9.447], [-2.204, 3.761, -9.285], [-0.008, 7.566, -9.182], [2.182, 3.803, -9.225], [2.176, 8.804, -8.407], [2.122, 1.271, -8.492], [4.39, 5.034, -8.44], [-0.033, 4.999, -8.436], [2.173, 8.782, -5.757], [2.173, 1.255, -5.757], [4.346, 5.018, -5.757], [0.0, 5.018, -5.757], [4.346, 7.528, -4.877], [0.0, 7.528, -4.877], [0.0, 0.0, -4.877], [2.173, 3.764, -4.877], [4.346, 7.528, -2.212], [0.0, 7.528, -2.212], [0.0, 0.0, -2.212], [2.173, 3.764, -2.212], [2.173, 8.782, -1.332], [2.173, 1.255, -1.332], [4.346, 5.018, -1.332], [0.0, 5.018, -1.332], [2.173, 8.782, 1.332], [2.173, 1.255, 1.332], [4.346, 5.018, 1.332], [0.0, 5.018, 1.332], [4.346, 7.528, 2.212], [0.0, 7.528, 2.212], [0.0, 0.0, 2.212], [2.173, 3.764, 2.212], [4.346, 7.528, 4.877], [0.0, 7.528, 4.877], [0.0, 0.0, 4.877], [2.173, 3.764, 4.877], [2.173, 8.782, 5.757], [2.173, 1.255, 5.757], [4.346, 5.018, 5.757], [0.0, 5.018, 5.757], [2.157, 8.722, 8.333], [2.118, 1.297, 8.358], [4.316, 5.047, 8.411], [-0.028, 4.9, 8.383], [2.174, 3.748, 9.393], [-4.342, 7.473, 9.277], [-2.214, 3.795, 9.413], [-0.095, 7.496, 9.574], [-2.369, 6.278, 10.621], [2.161, 3.524, 11.998], [0.365, 8.074, 12.168], [2.464, 6.074, 12.733], [4.959, 3.725, 12.709], [1.855, 0.953, 12.85], [-0.57, 3.405, 12.929], [-3.209, 5.379, 12.968], [1.755, 7.757, 14.678], [4.259, 5.468, 14.578], [3.681, 2.576, 14.691], [-1.165, 7.318, 14.754], [1.169, 4.951, 14.728], [-4.219, 6.953, 14.678], [0.725, 2.221, 14.808], [-1.738, 4.554, 14.878], [2.996, 6.616, 16.921], [0.55, 8.979, 16.953], [2.461, 3.798, 16.944], [5.41, 4.27, 16.944], [0.013, 6.148, 17.01], [1.936, 0.957, 16.989], [-3.025, 5.708, 17.023], [-0.525, 3.315, 17.045], [4.201, 5.438, 19.237], [1.236, 4.958, 19.271], [-1.765, 4.499, 19.279], [1.762, 7.788, 19.248], [-1.216, 7.32, 19.287], [-4.222, 6.854, 19.261], [3.662, 2.615, 19.258], [0.688, 2.137, 19.284], [2.973, 6.612, 21.541], [0.014, 6.133, 21.588], [-2.973, 5.659, 21.518], [0.538, 8.954, 21.56], [1.911, 0.966, 21.562], [5.401, 4.261, 21.511], [2.43, 3.793, 21.577], [-0.542, 3.313, 21.548]]}, "structure_relaxed_in_r2scan": {"lattice_angstrom": [[6.519, 3.764, 0.0], [-4.346, 7.528, 0.0], [0.48, -2.627, 39.788]], "species": ["Ta", "Ta", "Ta", "Ta", "Ta", "Ta", "Ta", "Ta", "Ta", "Ta", "Ta", "Ta", "Ta", "Ta", "Ta", "Ta", "Se", "Se", "Se", "Se", "Se", "Se", "Cd", "Cd", "Cd", "Cd", "Se", "Se", "Se", "Se", "Cd", "Cd", "Cd", "Cd", "Se", "Se", "Se", "Se", "Cd", "Cd", "Cd", "Cd", "Se", "Se", "Se", "Se", "Cd", "Cd", "Cd", "Cd", "Se", "Se", "Se", "Se", "Cd", "Cd", "Cd", "Cd", "Se", "Se", "Se", "Se", "Cd", "Cd", "Cd", "Cd", "Se", "Se", "Se", "Se", "Cd", "Cd", "Cd", "Se", "Se", "Se", "Se", "Se", "Ta", "Ta", "Ta", "Ta", "Ta", "Ta", "Ta", "Ta", "Ta", "Ta", "Ta", "Ta", "Ta", "Ta", "Ta", "Ta", "Ta", "Ta", "Ta", "Ta", "Ta", "Ta", "Ta", "Ta", "Ta", "Ta", "Ta", "Ta", "Ta", "Ta", "Ta", "Ta"], "cartesian_positions_angstrom": [[-0.389, 1.955, -16.117], [3.656, 8.065, -16.009], [-2.253, 7.071, -16.036], [0.159, 4.775, -16.014], [3.148, 5.237, -15.959], [2.654, 2.367, -15.955], [1.247, 10.39, -15.957], [0.712, 7.581, -15.919], [0.805, 0.826, -13.93], [-1.569, 3.08, -13.879], [1.335, 3.568, -13.778], [-1.142, 5.829, -13.702], [4.345, 4.003, -13.668], [2.44, 9.307, -13.671], [1.996, 6.363, -13.616], [-0.52, 8.59, -13.599], [-0.162, 2.199, -11.944], [3.646, 7.82, -11.933], [-2.526, 7.272, -11.96], [2.635, 4.514, -11.804], [0.325, 6.729, -11.774], [0.771, 9.983, -11.76], [6.496, 3.785, -9.54], [-2.223, 3.752, -9.267], [0.005, 7.572, -9.198], [2.178, 3.789, -9.227], [2.171, 8.851, -8.398], [2.133, 1.266, -8.446], [4.395, 5.023, -8.408], [-0.034, 5.007, -8.41], [2.173, 8.782, -5.757], [2.173, 1.255, -5.757], [4.346, 5.018, -5.757], [0.0, 5.018, -5.757], [4.346, 7.528, -4.877], [0.0, 7.528, -4.877], [0.0, 0.0, -4.877], [2.173, 3.764, -4.877], [4.346, 7.528, -2.212], [0.0, 7.528, -2.212], [0.0, 0.0, -2.212], [2.173, 3.764, -2.212], [2.173, 8.782, -1.332], [2.173, 1.255, -1.332], [4.346, 5.018, -1.332], [0.0, 5.018, -1.332], [2.173, 8.782, 1.332], [2.173, 1.255, 1.332], [4.346, 5.018, 1.332], [0.0, 5.018, 1.332], [4.346, 7.528, 2.212], [0.0, 7.528, 2.212], [0.0, 0.0, 2.212], [2.173, 3.764, 2.212], [4.346, 7.528, 4.877], [0.0, 7.528, 4.877], [0.0, 0.0, 4.877], [2.173, 3.764, 4.877], [2.173, 8.782, 5.757], [2.173, 1.255, 5.757], [4.346, 5.018, 5.757], [0.0, 5.018, 5.757], [2.153, 8.737, 8.361], [2.14, 1.301, 8.386], [4.326, 5.045, 8.46], [-0.0, 4.939, 8.416], [2.175, 3.749, 9.39], [-4.327, 7.481, 9.267], [-2.202, 3.814, 9.374], [-0.076, 7.513, 9.537], [-2.345, 6.289, 10.698], [2.136, 3.498, 12.075], [0.357, 8.15, 12.207], [2.448, 6.048, 12.769], [4.955, 3.713, 12.741], [1.85, 0.893, 12.876], [-0.581, 3.371, 12.917], [-3.255, 5.336, 12.974], [1.717, 7.7, 14.701], [4.216, 5.408, 14.635], [3.642, 2.522, 14.698], [-1.152, 7.262, 14.775], [1.128, 4.911, 14.746], [-4.244, 6.908, 14.726], [0.698, 2.167, 14.829], [-1.756, 4.517, 14.87], [2.993, 6.614, 16.965], [0.55, 8.969, 16.986], [2.459, 3.782, 16.975], [5.412, 4.276, 16.963], [-0.002, 6.133, 17.05], [1.934, 0.959, 17.019], [-3.023, 5.694, 17.031], [-0.522, 3.311, 17.08], [4.208, 5.468, 19.231], [1.272, 4.998, 19.267], [-1.769, 4.531, 19.272], [1.774, 7.838, 19.245], [-1.186, 7.368, 19.278], [-4.202, 6.885, 19.253], [3.692, 2.658, 19.249], [0.726, 2.158, 19.298], [2.968, 6.65, 21.527], [0.021, 6.164, 21.582], [-2.959, 5.693, 21.512], [0.546, 8.984, 21.56], [1.935, 0.996, 21.552], [5.408, 4.302, 21.509], [2.432, 3.837, 21.563], [-0.524, 3.344, 21.548]]}}, {"contact_face": "(110)", "contact_strains_percent": [5.0, 0.9], "area_angstrom2": 98.1, "formula": "Cd42Se51Ta72", "electron_barrier_eV": -0.47, "hole_barrier_eV": 1.88, "interface_energy_J_per_m2": 0.12, "k_mesh": [4, 2, 1], "largest_force_eV_per_angstrom": 0.114, "relaxation_settled": true, "thickest_mixed_layer_angstrom": 0.0, "contact_atoms": 72, "contact_atoms_over_3.6_angstrom_from_the_semiconductors": 48, "structure_from_the_learned_potential": {"lattice_angstrom": [[-4.346, 7.528, 0.0], [-8.692, -7.528, 0.0], [-0.855, -3.446, 39.772]], "species": ["Ta", "Ta", "Ta", "Ta", "Ta", "Ta", "Ta", "Ta", "Ta", "Ta", "Ta", "Ta", "Ta", "Ta", "Ta", "Ta", "Ta", "Ta", "Ta", "Ta", "Ta", "Ta", "Ta", "Ta", "Se", "Se", "Se", "Se", "Se", "Se", "Se", "Se", "Cd", "Cd", "Cd", "Cd", "Cd", "Cd", "Se", "Se", "Se", "Se", "Se", "Se", "Cd", "Cd", "Cd", "Cd", "Cd", "Cd", "Se", "Se", "Se", "Se", "Se", "Se", "Cd", "Cd", "Cd", "Cd", "Cd", "Cd", "Se", "Se", "Se", "Se", "Se", "Se", "Cd", "Cd", "Cd", "Cd", "Cd", "Cd", "Se", "Se", "Se", "Se", "Se", "Se", "Cd", "Cd", "Cd", "Cd", "Cd", "Cd", "Se", "Se", "Se", "Se", "Se", "Se", "Cd", "Cd", "Cd", "Cd", "Cd", "Cd", "Se", "Se", "Se", "Se", "Se", "Se", "Cd", "Cd", "Cd", "Cd", "Cd", "Cd", "Se", "Se", "Se", "Se", "Se", "Se", "Se", "Ta", "Ta", "Ta", "Ta", "Ta", "Ta", "Ta", "Ta", "Ta", "Ta", "Ta", "Ta", "Ta", "Ta", "Ta", "Ta", "Ta", "Ta", "Ta", "Ta", "Ta", "Ta", "Ta", "Ta", "Ta", "Ta", "Ta", "Ta", "Ta", "Ta", "Ta", "Ta", "Ta", "Ta", "Ta", "Ta", "Ta", "Ta", "Ta", "Ta", "Ta", "Ta", "Ta", "Ta", "Ta", "Ta", "Ta", "Ta"], "cartesian_positions_angstrom": [[-6.748, -4.484, -15.972], [-6.765, 1.131, -15.946], [-8.209, -1.999, -15.931], [-8.221, 3.598, -15.95], [-5.323, 4.24, -15.941], [-9.651, -5.136, -15.931], [-12.574, -0.174, -15.931], [-5.299, -1.351, -15.932], [-2.402, -0.729, -15.923], [-3.874, 1.742, -15.92], [-11.096, -2.635, -15.914], [-9.664, 0.486, -15.894], [-7.495, -6.059, -13.796], [-7.46, -0.409, -13.747], [-3.14, -2.368, -13.743], [-8.853, -3.565, -13.733], [-6.066, 2.645, -13.727], [-4.675, 5.798, -13.713], [-3.128, 3.307, -13.686], [-1.618, 0.81, -13.694], [-5.995, -2.909, -13.681], [-8.988, 2.063, -13.596], [-4.529, 0.185, -13.588], [-10.424, -1.078, -13.568], [-12.438, -0.145, -11.923], [-7.038, -4.404, -11.894], [-2.493, -0.778, -11.88], [-7.71, 3.456, -11.824], [-9.027, 0.208, -11.792], [-10.483, -3.061, -11.798], [-5.901, -1.15, -11.796], [-4.413, 2.124, -11.78], [-4.324, 0.009, -9.51], [-6.617, 3.704, -9.279], [-6.488, -3.78, -9.238], [-8.662, -7.522, -9.214], [-2.2, 3.795, -9.191], [-8.641, -0.021, -9.154], [-10.839, 1.245, -8.393], [-4.368, -2.452, -8.441], [-8.666, -2.53, -8.413], [-6.456, 1.224, -8.442], [-4.432, 4.996, -8.481], [-2.174, 1.26, -8.492], [-10.865, 1.255, -5.757], [-4.346, -2.509, -5.757], [-8.692, -2.509, -5.757], [-6.519, 1.255, -5.757], [-4.346, 5.018, -5.757], [-2.173, 1.255, -5.757], [-8.692, 0.0, -4.877], [-6.519, 3.764, -4.877], [-6.519, -3.764, -4.877], [-4.346, 0.0, -4.877], [-10.865, -3.764, -4.877], [0.0, 0.0, -4.877], [-8.692, 0.0, -2.212], [-6.519, 3.764, -2.212], [-6.519, -3.764, -2.212], [-4.346, 0.0, -2.212], [-10.865, -3.764, -2.212], [0.0, 0.0, -2.212], [-10.865, 1.255, -1.332], [-4.346, -2.509, -1.332], [-8.692, -2.509, -1.332], [-6.519, 1.255, -1.332], [-4.346, 5.018, -1.332], [-2.173, 1.255, -1.332], [-10.865, 1.255, 1.332], [-4.346, -2.509, 1.332], [-8.692, -2.509, 1.332], [-6.519, 1.255, 1.332], [-4.346, 5.018, 1.332], [-2.173, 1.255, 1.332], [-8.692, 0.0, 2.212], [-6.519, 3.764, 2.212], [-6.519, -3.764, 2.212], [-4.346, 0.0, 2.212], [-10.865, -3.764, 2.212], [0.0, 0.0, 2.212], [-8.692, 0.0, 4.877], [-6.519, 3.764, 4.877], [-6.519, -3.764, 4.877], [-4.346, 0.0, 4.877], [-10.865, -3.764, 4.877], [0.0, 0.0, 4.877], [-10.865, 1.255, 5.757], [-4.346, -2.509, 5.757], [-8.692, -2.509, 5.757], [-6.519, 1.255, 5.757], [-4.346, 5.018, 5.757], [-2.173, 1.255, 5.757], [-11.024, 1.355, 8.331], [-4.176, -2.439, 8.35], [-8.639, -2.563, 8.373], [-6.289, 1.247, 8.343], [-4.328, 5.025, 8.393], [-2.179, 1.312, 8.38], [-4.223, -0.028, 9.43], [-6.488, 3.702, 9.362], [-8.749, 0.079, 9.204], [-0.031, 0.0, 9.504], [-6.434, -3.75, 9.531], [-10.825, -3.709, 9.529], [-8.452, 2.438, 10.604], [-10.75, -0.981, 10.745], [-3.605, -0.19, 12.039], [-0.94, 0.48, 12.184], [-7.03, -3.636, 12.136], [-1.97, 3.111, 12.21], [-6.112, -0.998, 12.757], [-4.87, 2.202, 12.768], [-9.243, -1.72, 12.882], [-11.373, 1.086, 12.899], [-3.835, 5.463, 12.905], [-7.142, 4.782, 12.989], [-8.254, 1.748, 13.104], [-6.191, 0.834, 14.64], [-1.828, -1.038, 14.67], [-3.188, 1.459, 14.68], [-9.044, -5.388, 14.668], [-7.475, -2.323, 14.699], [-4.852, 3.933, 14.705], [-6.165, -4.831, 14.749], [-10.584, -2.922, 14.746], [-4.605, -1.641, 14.779], [-9.209, 0.105, 14.79], [-12.069, -0.429, 14.855], [-7.687, 3.345, 14.986], [-1.096, 0.542, 16.959], [-8.357, -3.896, 16.946], [-6.884, -0.749, 16.952], [-3.994, -0.069, 16.969], [-2.569, 3.007, 16.97], [-5.463, 2.38, 16.978], [-5.449, -3.246, 17.016], [-9.82, -1.414, 17.011], [-11.24, 1.158, 17.021], [-6.88, 4.977, 17.05], [-4.024, 5.498, 17.032], [-8.371, 1.705, 17.074], [-6.184, 0.82, 19.26], [-4.721, -1.669, 19.278], [-7.63, 3.336, 19.302], [-9.079, 0.169, 19.292], [-7.617, -2.328, 19.25], [-6.176, -4.826, 19.288], [-10.527, -2.956, 19.274], [-9.07, -5.45, 19.269], [-11.977, -0.434, 19.294], [-4.736, 3.954, 19.283], [-3.276, 1.453, 19.258], [-1.819, -1.042, 19.286], [-6.897, -0.755, 21.549], [-5.439, -3.256, 21.558], [-8.34, 1.761, 21.561], [-9.806, -1.389, 21.558], [-8.348, -3.884, 21.559], [-11.234, 1.137, 21.551], [-2.556, 3.014, 21.563], [-1.099, 0.512, 21.562], [-4.003, 5.516, 21.558], [-5.449, 2.38, 21.553], [-3.997, -0.118, 21.557], [-6.899, 4.899, 21.562]]}, "structure_relaxed_in_r2scan": {"lattice_angstrom": [[-4.346, 7.528, 0.0], [-8.692, -7.528, 0.0], [-0.837, -3.468, 39.775]], "species": ["Ta", "Ta", "Ta", "Ta", "Ta", "Ta", "Ta", "Ta", "Ta", "Ta", "Ta", "Ta", "Ta", "Ta", "Ta", "Ta", "Ta", "Ta", "Ta", "Ta", "Ta", "Ta", "Ta", "Ta", "Se", "Se", "Se", "Se", "Se", "Se", "Se", "Se", "Cd", "Cd", "Cd", "Cd", "Cd", "Cd", "Se", "Se", "Se", "Se", "Se", "Se", "Cd", "Cd", "Cd", "Cd", "Cd", "Cd", "Se", "Se", "Se", "Se", "Se", "Se", "Cd", "Cd", "Cd", "Cd", "Cd", "Cd", "Se", "Se", "Se", "Se", "Se", "Se", "Cd", "Cd", "Cd", "Cd", "Cd", "Cd", "Se", "Se", "Se", "Se", "Se", "Se", "Cd", "Cd", "Cd", "Cd", "Cd", "Cd", "Se", "Se", "Se", "Se", "Se", "Se", "Cd", "Cd", "Cd", "Cd", "Cd", "Cd", "Se", "Se", "Se", "Se", "Se", "Se", "Cd", "Cd", "Cd", "Cd", "Cd", "Cd", "Se", "Se", "Se", "Se", "Se", "Se", "Se", "Ta", "Ta", "Ta", "Ta", "Ta", "Ta", "Ta", "Ta", "Ta", "Ta", "Ta", "Ta", "Ta", "Ta", "Ta", "Ta", "Ta", "Ta", "Ta", "Ta", "Ta", "Ta", "Ta", "Ta", "Ta", "Ta", "Ta", "Ta", "Ta", "Ta", "Ta", "Ta", "Ta", "Ta", "Ta", "Ta", "Ta", "Ta", "Ta", "Ta", "Ta", "Ta", "Ta", "Ta", "Ta", "Ta", "Ta", "Ta"], "cartesian_positions_angstrom": [[-6.761, -4.478, -15.985], [-6.784, 1.139, -15.982], [-8.23, -1.988, -15.943], [-8.264, 3.618, -15.976], [-5.339, 4.241, -15.968], [-9.685, -5.128, -15.973], [-12.579, -0.169, -15.958], [-5.308, -1.337, -15.934], [-2.432, -0.729, -15.949], [-3.895, 1.745, -15.922], [-11.127, -2.637, -15.92], [-9.696, 0.495, -15.897], [-7.506, -6.061, -13.81], [-7.475, -0.375, -13.715], [-3.175, -2.38, -13.766], [-8.862, -3.6, -13.726], [-6.088, 2.644, -13.695], [-4.673, 5.735, -13.759], [-3.15, 3.301, -13.636], [-1.647, 0.875, -13.757], [-6.01, -2.86, -13.685], [-8.999, 2.068, -13.597], [-4.584, 0.211, -13.598], [-10.405, -1.111, -13.593], [-12.453, -0.183, -11.959], [-6.983, -4.419, -11.89], [-2.52, -0.733, -11.93], [-7.728, 3.485, -11.802], [-9.061, 0.215, -11.784], [-10.481, -3.076, -11.779], [-5.959, -1.145, -11.755], [-4.451, 2.16, -11.721], [-4.327, 0.016, -9.591], [-6.605, 3.697, -9.291], [-6.482, -3.752, -9.255], [-8.663, -7.542, -9.253], [-2.199, 3.753, -9.193], [-8.643, -0.012, -9.145], [-10.852, 1.253, -8.384], [-4.354, -2.44, -8.42], [-8.675, -2.532, -8.391], [-6.446, 1.216, -8.413], [-4.42, 4.986, -8.454], [-2.17, 1.225, -8.463], [-10.865, 1.255, -5.757], [-4.346, -2.509, -5.757], [-8.692, -2.509, -5.757], [-6.519, 1.255, -5.757], [-4.346, 5.018, -5.757], [-2.173, 1.255, -5.757], [-8.692, 0.0, -4.877], [-6.519, 3.764, -4.877], [-6.519, -3.764, -4.877], [-4.346, 0.0, -4.877], [-10.865, -3.764, -4.877], [0.0, 0.0, -4.877], [-8.692, 0.0, -2.212], [-6.519, 3.764, -2.212], [-6.519, -3.764, -2.212], [-4.346, 0.0, -2.212], [-10.865, -3.764, -2.212], [0.0, 0.0, -2.212], [-10.865, 1.255, -1.332], [-4.346, -2.509, -1.332], [-8.692, -2.509, -1.332], [-6.519, 1.255, -1.332], [-4.346, 5.018, -1.332], [-2.173, 1.255, -1.332], [-10.865, 1.255, 1.332], [-4.346, -2.509, 1.332], [-8.692, -2.509, 1.332], [-6.519, 1.255, 1.332], [-4.346, 5.018, 1.332], [-2.173, 1.255, 1.332], [-8.692, 0.0, 2.212], [-6.519, 3.764, 2.212], [-6.519, -3.764, 2.212], [-4.346, 0.0, 2.212], [-10.865, -3.764, 2.212], [0.0, 0.0, 2.212], [-8.692, 0.0, 4.877], [-6.519, 3.764, 4.877], [-6.519, -3.764, 4.877], [-4.346, 0.0, 4.877], [-10.865, -3.764, 4.877], [0.0, 0.0, 4.877], [-10.865, 1.255, 5.757], [-4.346, -2.509, 5.757], [-8.692, -2.509, 5.757], [-6.519, 1.255, 5.757], [-4.346, 5.018, 5.757], [-2.173, 1.255, 5.757], [-10.967, 1.484, 8.378], [-4.366, -2.469, 8.388], [-8.835, -2.37, 8.38], [-6.419, 1.198, 8.43], [-4.355, 5.061, 8.442], [-2.196, 1.332, 8.428], [-4.254, -0.023, 9.423], [-6.524, 3.724, 9.174], [-8.83, 0.156, 9.301], [0.014, 0.032, 9.486], [-6.702, -3.566, 9.29], [-10.902, -3.709, 9.539], [-8.435, 3.118, 10.952], [-10.752, -0.848, 10.905], [-3.573, -0.218, 12.082], [-0.926, 0.518, 12.212], [-6.549, -3.684, 12.083], [-1.922, 3.125, 12.223], [-6.066, -1.008, 12.818], [-4.823, 2.178, 12.841], [-9.169, -1.823, 12.915], [-11.385, 1.094, 12.96], [-3.825, 5.472, 12.987], [-7.1, 4.735, 13.017], [-8.137, 1.595, 13.17], [-6.098, 0.789, 14.738], [-1.757, -1.062, 14.719], [-3.093, 1.414, 14.701], [-8.983, -5.394, 14.71], [-7.401, -2.39, 14.721], [-4.765, 3.865, 14.794], [-6.103, -4.859, 14.797], [-10.53, -2.952, 14.813], [-4.531, -1.669, 14.818], [-9.135, 0.024, 14.861], [-11.994, -0.452, 14.932], [-7.617, 3.276, 15.015], [-1.068, 0.525, 17.004], [-8.319, -3.918, 17.007], [-6.84, -0.78, 17.007], [-3.947, -0.109, 17.036], [-2.52, 2.994, 17.008], [-5.424, 2.349, 17.044], [-5.412, -3.274, 17.046], [-9.782, -1.436, 17.073], [-11.228, 1.131, 17.1], [-6.843, 4.932, 17.108], [-4.0, 5.477, 17.089], [-8.332, 1.666, 17.129], [-6.159, 0.802, 19.296], [-4.718, -1.679, 19.299], [-7.627, 3.314, 19.331], [-9.067, 0.158, 19.316], [-7.604, -2.346, 19.281], [-6.177, -4.822, 19.31], [-10.515, -2.98, 19.304], [-9.061, -5.464, 19.304], [-11.977, -0.454, 19.322], [-4.718, 3.939, 19.313], [-3.261, 1.442, 19.268], [-1.809, -1.044, 19.316], [-6.903, -0.768, 21.574], [-5.458, -3.261, 21.569], [-8.346, 1.757, 21.572], [-9.816, -1.402, 21.584], [-8.358, -3.886, 21.601], [-11.249, 1.142, 21.572], [-2.561, 3.01, 21.58], [-1.112, 0.51, 21.574], [-4.005, 5.504, 21.564], [-5.452, 2.362, 21.573], [-4.02, -0.127, 21.577], [-6.909, 4.89, 21.574]]}}, {"contact_face": "(110)", "contact_strains_percent": [2.3, -4.4], "area_angstrom2": 98.1, "formula": "Cd41Se51Ta78", "electron_barrier_eV": -0.17, "hole_barrier_eV": 1.58, "interface_energy_J_per_m2": 0.11, "k_mesh": [4, 2, 1], "largest_force_eV_per_angstrom": 0.076, "relaxation_settled": true, "thickest_mixed_layer_angstrom": 0.0, "contact_atoms": 78, "contact_atoms_over_3.6_angstrom_from_the_semiconductors": 52, "structure_from_the_learned_potential": {"lattice_angstrom": [[-4.346, 7.528, 0.0], [-8.692, -7.528, 0.0], [0.276, -3.506, 40.151]], "species": ["Ta", "Ta", "Ta", "Ta", "Ta", "Ta", "Ta", "Ta", "Ta", "Ta", "Ta", "Ta", "Ta", "Ta", "Ta", "Ta", "Ta", "Ta", "Ta", "Ta", "Ta", "Ta", "Ta", "Ta", "Ta", "Ta", "Se", "Se", "Se", "Se", "Se", "Se", "Se", "Se", "Cd", "Cd", "Cd", "Cd", "Cd", "Cd", "Se", "Se", "Se", "Se", "Se", "Se", "Cd", "Cd", "Cd", "Cd", "Cd", "Cd", "Se", "Se", "Se", "Se", "Se", "Se", "Cd", "Cd", "Cd", "Cd", "Cd", "Cd", "Se", "Se", "Se", "Se", "Se", "Se", "Cd", "Cd", "Cd", "Cd", "Cd", "Cd", "Se", "Se", "Se", "Se", "Se", "Se", "Cd", "Cd", "Cd", "Cd", "Cd", "Cd", "Se", "Se", "Se", "Se", "Se", "Se", "Cd", "Cd", "Cd", "Cd", "Cd", "Cd", "Se", "Se", "Se", "Se", "Se", "Se", "Cd", "Cd", "Cd", "Cd", "Cd", "Se", "Se", "Se", "Se", "Se", "Se", "Se", "Ta", "Ta", "Ta", "Ta", "Ta", "Ta", "Ta", "Ta", "Ta", "Ta", "Ta", "Ta", "Ta", "Ta", "Ta", "Ta", "Ta", "Ta", "Ta", "Ta", "Ta", "Ta", "Ta", "Ta", "Ta", "Ta", "Ta", "Ta", "Ta", "Ta", "Ta", "Ta", "Ta", "Ta", "Ta", "Ta", "Ta", "Ta", "Ta", "Ta", "Ta", "Ta", "Ta", "Ta", "Ta", "Ta", "Ta", "Ta", "Ta", "Ta", "Ta", "Ta"], "cartesian_positions_angstrom": [[-5.732, 1.348, -16.145], [-11.444, -2.678, -16.153], [-11.083, 0.182, -16.142], [-8.389, 0.722, -16.138], [-8.731, -2.147, -16.124], [-3.394, -0.949, -16.096], [-0.762, -0.335, -16.098], [-9.052, -5.029, -16.103], [-8.071, 3.665, -16.088], [-6.033, -1.573, -16.097], [-6.394, -4.447, -16.084], [-5.424, 4.259, -16.043], [-3.084, 1.973, -16.04], [-6.933, 2.361, -13.909], [-10.252, -3.79, -13.886], [-3.906, 6.059, -13.846], [-4.56, 0.252, -13.808], [-7.88, -6.212, -13.811], [-9.576, 1.823, -13.799], [-9.921, -1.004, -13.788], [-7.214, -0.493, -13.778], [-7.538, -3.335, -13.753], [-6.566, 5.517, -13.739], [-4.85, -2.73, -13.716], [-1.909, 0.922, -13.652], [-4.285, 3.189, -13.607], [-8.988, -4.835, -11.961], [-11.285, -2.524, -11.925], [-6.335, 3.739, -11.872], [-8.683, 0.358, -11.874], [-0.89, -0.566, -11.858], [-5.869, -4.215, -11.853], [-5.625, -1.102, -11.845], [-3.596, 1.548, -11.739], [-4.388, 0.103, -9.443], [-2.158, 3.769, -9.39], [-0.122, -0.055, -9.234], [-6.448, -3.772, -9.193], [-8.74, 0.012, -9.172], [-6.541, 3.786, -9.17], [-10.964, 1.218, -8.456], [-4.325, -2.399, -8.446], [-8.672, -2.524, -8.496], [-6.546, 1.266, -8.435], [-4.323, 4.981, -8.415], [-2.213, 1.302, -8.42], [-10.865, 1.255, -5.757], [-4.346, -2.509, -5.757], [-8.692, -2.509, -5.757], [-6.519, 1.255, -5.757], [-4.346, 5.018, -5.757], [-2.173, 1.255, -5.757], [-8.692, 0.0, -4.877], [-6.519, 3.764, -4.877], [-6.519, -3.764, -4.877], [-4.346, 0.0, -4.877], [-10.865, -3.764, -4.877], [0.0, 0.0, -4.877], [-8.692, 0.0, -2.212], [-6.519, 3.764, -2.212], [-6.519, -3.764, -2.212], [-4.346, 0.0, -2.212], [-10.865, -3.764, -2.212], [0.0, 0.0, -2.212], [-10.865, 1.255, -1.332], [-4.346, -2.509, -1.332], [-8.692, -2.509, -1.332], [-6.519, 1.255, -1.332], [-4.346, 5.018, -1.332], [-2.173, 1.255, -1.332], [-10.865, 1.255, 1.332], [-4.346, -2.509, 1.332], [-8.692, -2.509, 1.332], [-6.519, 1.255, 1.332], [-4.346, 5.018, 1.332], [-2.173, 1.255, 1.332], [-8.692, 0.0, 2.212], [-6.519, 3.764, 2.212], [-6.519, -3.764, 2.212], [-4.346, 0.0, 2.212], [-10.865, -3.764, 2.212], [0.0, 0.0, 2.212], [-8.692, 0.0, 4.877], [-6.519, 3.764, 4.877], [-6.519, -3.764, 4.877], [-4.346, 0.0, 4.877], [-10.865, -3.764, 4.877], [0.0, 0.0, 4.877], [-10.865, 1.255, 5.757], [-4.346, -2.509, 5.757], [-8.692, -2.509, 5.757], [-6.519, 1.255, 5.757], [-4.346, 5.018, 5.757], [-2.173, 1.255, 5.757], [-10.739, 1.23, 8.386], [-4.332, -2.573, 8.404], [-8.833, -2.633, 8.363], [-6.546, 1.181, 8.462], [-4.23, 4.834, 8.376], [-2.33, 1.346, 8.36], [-13.069, -0.006, 8.856], [-10.874, -3.834, 9.479], [-4.375, -0.1, 9.388], [-8.706, -0.143, 9.402], [-6.458, 3.76, 9.395], [-6.564, -3.757, 9.331], [-8.681, -6.284, 11.018], [-6.892, -2.867, 11.799], [-5.924, 4.164, 11.934], [-4.614, -0.454, 11.965], [-8.858, -0.719, 12.008], [-10.861, 1.296, 12.553], [-6.939, 1.323, 12.608], [-4.333, -3.4, 12.657], [-9.284, -4.132, 12.579], [-1.614, -0.2, 12.632], [-3.783, 2.269, 12.713], [-11.865, -1.978, 12.686], [-2.824, -1.62, 14.52], [-8.396, -5.651, 14.497], [-10.488, -0.444, 14.516], [-5.513, -2.059, 14.519], [-5.142, 0.766, 14.549], [-7.393, 3.043, 14.565], [-8.138, -2.689, 14.523], [-10.8, -3.373, 14.534], [-4.772, 3.698, 14.611], [-5.751, -4.931, 14.634], [-2.419, 1.273, 14.631], [-4.485, 6.521, 14.642], [-7.83, 0.137, 14.7], [-4.306, -3.286, 16.882], [-3.951, -0.414, 16.894], [-11.626, 0.745, 16.875], [-9.618, -4.49, 16.874], [-6.972, -3.877, 16.893], [-6.297, 1.892, 16.92], [-5.978, 4.805, 16.926], [-9.304, -1.576, 16.894], [-3.619, 2.474, 16.916], [-6.625, -1.005, 16.943], [-8.971, 1.336, 16.939], [-11.968, -2.171, 16.918], [-1.274, 0.156, 16.933], [-2.793, -1.571, 19.291], [-5.458, -2.152, 19.302], [-5.791, -5.048, 19.279], [-8.461, -5.638, 19.277], [-2.45, 1.319, 19.289], [-5.127, 0.745, 19.296], [-7.803, 0.161, 19.305], [-8.131, -2.742, 19.272], [-10.802, -3.321, 19.273], [-4.79, 3.637, 19.293], [-7.463, 3.064, 19.3], [-10.479, -0.422, 19.276], [-4.462, 6.528, 19.295], [-3.959, -0.404, 21.681], [-6.638, -0.998, 21.666], [-6.956, -3.914, 21.64], [-9.634, -4.476, 21.647], [-3.629, 2.489, 21.66], [-6.293, 1.904, 21.688], [-8.963, 1.315, 21.662], [-9.308, -1.584, 21.654], [-11.987, -2.157, 21.652], [-5.974, 4.81, 21.672], [-4.287, -3.31, 21.678], [-11.632, 0.724, 21.659], [-1.28, 0.163, 21.664]]}, "structure_relaxed_in_r2scan": {"lattice_angstrom": [[-4.346, 7.528, 0.0], [-8.692, -7.528, 0.0], [0.312, -3.491, 40.183]], "species": ["Ta", "Ta", "Ta", "Ta", "Ta", "Ta", "Ta", "Ta", "Ta", "Ta", "Ta", "Ta", "Ta", "Ta", "Ta", "Ta", "Ta", "Ta", "Ta", "Ta", "Ta", "Ta", "Ta", "Ta", "Ta", "Ta", "Se", "Se", "Se", "Se", "Se", "Se", "Se", "Se", "Cd", "Cd", "Cd", "Cd", "Cd", "Cd", "Se", "Se", "Se", "Se", "Se", "Se", "Cd", "Cd", "Cd", "Cd", "Cd", "Cd", "Se", "Se", "Se", "Se", "Se", "Se", "Cd", "Cd", "Cd", "Cd", "Cd", "Cd", "Se", "Se", "Se", "Se", "Se", "Se", "Cd", "Cd", "Cd", "Cd", "Cd", "Cd", "Se", "Se", "Se", "Se", "Se", "Se", "Cd", "Cd", "Cd", "Cd", "Cd", "Cd", "Se", "Se", "Se", "Se", "Se", "Se", "Cd", "Cd", "Cd", "Cd", "Cd", "Cd", "Se", "Se", "Se", "Se", "Se", "Se", "Cd", "Cd", "Cd", "Cd", "Cd", "Se", "Se", "Se", "Se", "Se", "Se", "Se", "Ta", "Ta", "Ta", "Ta", "Ta", "Ta", "Ta", "Ta", "Ta", "Ta", "Ta", "Ta", "Ta", "Ta", "Ta", "Ta", "Ta", "Ta", "Ta", "Ta", "Ta", "Ta", "Ta", "Ta", "Ta", "Ta", "Ta", "Ta", "Ta", "Ta", "Ta", "Ta", "Ta", "Ta", "Ta", "Ta", "Ta", "Ta", "Ta", "Ta", "Ta", "Ta", "Ta", "Ta", "Ta", "Ta", "Ta", "Ta", "Ta", "Ta", "Ta", "Ta"], "cartesian_positions_angstrom": [[-5.783, 1.344, -16.189], [-11.477, -2.7, -16.181], [-11.111, 0.168, -16.187], [-8.436, 0.724, -16.165], [-8.758, -2.165, -16.171], [-3.433, -0.963, -16.153], [-0.768, -0.38, -16.156], [-9.1, -5.034, -16.15], [-8.117, 3.649, -16.134], [-6.087, -1.562, -16.168], [-6.424, -4.453, -16.139], [-5.463, 4.256, -16.104], [-3.104, 1.956, -16.113], [-7.001, 2.376, -13.877], [-10.305, -3.824, -13.832], [-3.93, 6.01, -13.806], [-4.562, 0.258, -13.806], [-7.904, -6.266, -13.827], [-9.638, 1.83, -13.792], [-9.934, -1.033, -13.804], [-7.223, -0.476, -13.77], [-7.579, -3.311, -13.792], [-6.594, 5.496, -13.746], [-4.919, -2.65, -13.765], [-1.936, 0.874, -13.727], [-4.357, 3.152, -13.699], [-8.9, -4.824, -11.939], [-11.209, -2.419, -11.863], [-6.352, 3.731, -11.852], [-8.721, 0.338, -11.877], [-0.917, -0.556, -11.851], [-5.8, -4.158, -11.863], [-5.62, -0.999, -11.803], [-3.538, 1.632, -11.801], [-4.373, 0.085, -9.457], [-2.117, 3.742, -9.439], [-0.096, -0.052, -9.255], [-6.451, -3.764, -9.243], [-8.723, 0.006, -9.191], [-6.514, 3.795, -9.145], [-10.944, 1.227, -8.443], [-4.32, -2.416, -8.417], [-8.654, -2.527, -8.462], [-6.532, 1.263, -8.414], [-4.281, 4.978, -8.4], [-2.207, 1.289, -8.409], [-10.865, 1.255, -5.757], [-4.346, -2.509, -5.757], [-8.692, -2.509, -5.757], [-6.519, 1.255, -5.757], [-4.346, 5.018, -5.757], [-2.173, 1.255, -5.757], [-8.692, 0.0, -4.877], [-6.519, 3.764, -4.877], [-6.519, -3.764, -4.877], [-4.346, 0.0, -4.877], [-10.865, -3.764, -4.877], [0.0, 0.0, -4.877], [-8.692, 0.0, -2.212], [-6.519, 3.764, -2.212], [-6.519, -3.764, -2.212], [-4.346, 0.0, -2.212], [-10.865, -3.764, -2.212], [0.0, 0.0, -2.212], [-10.865, 1.255, -1.332], [-4.346, -2.509, -1.332], [-8.692, -2.509, -1.332], [-6.519, 1.255, -1.332], [-4.346, 5.018, -1.332], [-2.173, 1.255, -1.332], [-10.865, 1.255, 1.332], [-4.346, -2.509, 1.332], [-8.692, -2.509, 1.332], [-6.519, 1.255, 1.332], [-4.346, 5.018, 1.332], [-2.173, 1.255, 1.332], [-8.692, 0.0, 2.212], [-6.519, 3.764, 2.212], [-6.519, -3.764, 2.212], [-4.346, 0.0, 2.212], [-10.865, -3.764, 2.212], [0.0, 0.0, 2.212], [-8.692, 0.0, 4.877], [-6.519, 3.764, 4.877], [-6.519, -3.764, 4.877], [-4.346, 0.0, 4.877], [-10.865, -3.764, 4.877], [0.0, 0.0, 4.877], [-10.865, 1.255, 5.757], [-4.346, -2.509, 5.757], [-8.692, -2.509, 5.757], [-6.519, 1.255, 5.757], [-4.346, 5.018, 5.757], [-2.173, 1.255, 5.757], [-10.723, 1.241, 8.405], [-4.306, -2.568, 8.436], [-8.794, -2.641, 8.38], [-6.536, 1.214, 8.505], [-4.243, 4.85, 8.408], [-2.311, 1.337, 8.391], [-13.052, 0.001, 8.852], [-10.861, -3.828, 9.448], [-4.37, -0.088, 9.397], [-8.692, -0.146, 9.378], [-6.45, 3.771, 9.429], [-6.541, -3.762, 9.342], [-8.602, -6.333, 11.08], [-6.875, -2.941, 11.888], [-5.869, 4.286, 12.025], [-4.59, -0.435, 12.02], [-8.829, -0.794, 12.013], [-10.755, 1.336, 12.548], [-6.942, 1.352, 12.626], [-4.28, -3.336, 12.68], [-9.308, -4.156, 12.596], [-1.627, -0.177, 12.628], [-3.796, 2.364, 12.786], [-11.757, -1.893, 12.632], [-2.837, -1.625, 14.545], [-8.414, -5.677, 14.522], [-10.5, -0.444, 14.542], [-5.522, -2.079, 14.597], [-5.151, 0.738, 14.598], [-7.421, 3.009, 14.613], [-8.171, -2.691, 14.543], [-10.836, -3.374, 14.554], [-4.828, 3.674, 14.731], [-5.79, -4.941, 14.671], [-2.429, 1.253, 14.674], [-4.481, 6.483, 14.604], [-7.827, 0.109, 14.674], [-4.312, -3.302, 16.955], [-3.977, -0.424, 16.965], [-11.659, 0.74, 16.918], [-9.645, -4.494, 16.902], [-6.984, -3.876, 16.962], [-6.306, 1.879, 16.99], [-5.993, 4.794, 17.004], [-9.326, -1.587, 16.933], [-3.623, 2.469, 17.004], [-6.657, -1.004, 16.995], [-8.99, 1.33, 16.988], [-11.991, -2.162, 16.962], [-1.287, 0.141, 16.976], [-2.798, -1.582, 19.318], [-5.477, -2.15, 19.308], [-5.807, -5.049, 19.295], [-8.471, -5.63, 19.277], [-2.456, 1.309, 19.304], [-5.136, 0.738, 19.322], [-7.824, 0.156, 19.319], [-8.145, -2.748, 19.283], [-10.815, -3.319, 19.28], [-4.805, 3.633, 19.315], [-7.48, 3.063, 19.326], [-10.484, -0.42, 19.278], [-4.458, 6.534, 19.299], [-3.963, -0.402, 21.711], [-6.648, -0.992, 21.699], [-6.964, -3.908, 21.677], [-9.637, -4.478, 21.668], [-3.626, 2.485, 21.689], [-6.301, 1.913, 21.712], [-8.964, 1.315, 21.686], [-9.316, -1.588, 21.68], [-11.986, -2.161, 21.69], [-5.973, 4.815, 21.703], [-4.298, -3.3, 21.696], [-11.647, 0.727, 21.685], [-1.28, 0.166, 21.687]]}}], "notes_on_the_results": {"notes": ["in cells 1, 2 and 3 the two interfaces together are rich in the semiconductor's anions, as the search could choose among a face's endings and add atoms; a real contact with fewer to draw on could have another barrier", "the chemical potentials given are in the middle of the range that the two crystals allow; the search could add or remove atoms at those, as if from a reservoir, and the interface energy includes what that gained; had the two crystals been their only source, with pure elements left over, the same cells would give about 0.7 J/m², or less if those elements reacted in turn", "at electron barriers under 0.16 eV the Fermi level is inside r²SCAN's own conduction band, whose electrons may hold the barrier up", "the calculated gap is 0.2 to 0.4 eV narrower than the measured one"]}, "run_times": ["structure search with the learned potential PET-MAD, 3 runs (110 to 170 atoms): 429 to 655 s each on 16 vCPUs (AMD EPYC, Intel Xeon).", "r²SCAN relaxation in our DFT code (110 atoms): 235 s on 16 vCPUs (AMD EPYC).", "r²SCAN single point in our DFT code (110 atoms): 763 s on 16 vCPUs (AMD EPYC).", "r²SCAN relaxation in our DFT code, 2 runs (165 to 170 atoms): 596 to 625 s each on 60 vCPUs (AMD EPYC).", "r²SCAN single point in our DFT code, 2 runs (165 to 170 atoms): 260 to 272 s each on 60 vCPUs (AMD EPYC)."]}